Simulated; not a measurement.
{"formula": "RbCoAsCl6", "space_group": "C2", "property": "refractive index and optical absorption", "method": {"name": "r²SCAN+U+rVV10 by independent particles, moved to HSE06's gap, without excitons, local fields, phonons or spin–orbit coupling", "program": "dft", "known_error": "We have no test on magnets, and in our tests on 54 other crystals with direct gaps over 1.2 eV, it missed the refractive index measured below the gap by 3% on average."}, "notes": ["In a magnet one shift for all transitions is crude, and those within an ion's own shell, which colour many such crystals, are missing.", "The onsets share the error of HSE06's gap. In our tests on 44 magnetic insulators of 3d metals, HSE06 missed the measured gap, mostly an edge of absorption, by 0.7 eV on average, and was usually too wide.", "Coordinates of k are in the reciprocal axes of the conventional cell.", "The remaining notes are on the crystal's structure and ground state.", "The crystal's structure is within 0.1 Å of space group P312.", "In our tests on five chlorides and bromides, the gap in r²SCAN with a U was up to 1.5 eV too narrow.", "r²SCAN+U+rVV10 can choose the wrong magnetic order, or give one to a crystal that really has none.", "With a U, an order of the d orbitals can distort a crystal far more than it really does."], "caution": "Some of these results are doubtful; see the notes after them.", "values": {"refractive_index_at_long_wavelengths": 1.89, "electronic_permittivity": 3.58, "refractive_index_at_589_nm": 1.95, "refractive_index_at_589_nm_by_polarisation": {"along c": 1.92, "along a": 1.97, "along b": 1.97}, "birefringence_at_long_wavelengths": 0.045, "birefringence_at_589_nm": 0.056, "abbe_number": 19, "onset_of_direct_absorption_at_1_per_μm_eV": 3.73, "onset_above_band_gap_eV": 0.0, "onset_of_direct_absorption_at_10_per_μm_eV": 4.74, "direct_absorption_at_589_nm_per_μm": 0, "efficiency_of_an_ideal_solar_cell_0.5_μm_thick_by_direct_absorption_percent": 0.4}, "structure": {"cell": {"a": 6.376, "b": 11.092, "c": 7.264, "beta": 90.11}, "sites": [["Rb", "2a", 0, 0, 0], ["Co", "2b", 0, 0.667, 0.5], ["As", "2b", 0, 0.3338, 0.5], ["Cl", "4c", 0.1275, 0.5031, 0.6973], ["Cl", "4c", 0.178, 0.8152, 0.6944], ["Cl", "4c", 0.1882, 0.1824, 0.6956]], "relaxed_in": "r²SCAN+U+rVV10 (U = 2.3 eV on Co)", "starting_structure": "a calculated one from the Alexandria database"}, "ground_state": {"method": "r²SCAN+U+rVV10", "program": "dft", "energy_above_hull_meV_per_atom": 70, "magnetic_order": "ferromagnetic", "kind_of_order_is_decided_in_this_method": false}, "notes_on_the_results": {"notes": ["Every transition is moved up by 0.90 eV, which makes the least direct gap 3.73 eV, as in HSE06. That is also its band gap.", "The transition across r²SCAN+U+rVV10's least direct gap, at a point near k = (0.2, 0, −0.5), is weak: its Kane energy 2|p|²/m is 0.24 eV, as a mean over polarisations. The first transition at that point whose mean Kane energy is 1 eV or more lies 1.12 eV higher.", "Some polarisation reaches 1 per μm at 3.73 eV, but from 4.03 to 4.42 eV none does, and only at 4.46 eV do they all. The first polarisation lies along b and the last at 29° from a, 90° apart. In between, the strongest absorption falls back to 0.00 per μm, at 4.20 eV.", "Up to 11 eV, the mean ε₂, smoothed by 0.1 eV, has peaks of 0.54 at 3.8 eV, 8.2 at 5.1 eV and 7.2 at 6.8 eV.", "A weaker band lies below the main absorption, and the onset at 1 per μm may be either's.", "The remaining notes are on the crystal's structure and ground state.", "The crystal's relaxation began in space group P312 with 9 atoms in the primitive cell, and didn't keep that symmetry.", "The magnetic order is undecided, since the lowest states are too close to rank with confidence.", "The gap depends on the order: in r²SCAN+U+rVV10 and on the same k-points, another state, with opposed spins and no net moment, has a gap that is 0.07 eV wider."]}, "run_times": {"this_property": ["HSE06 single point with band energies (9 atoms, 36 k-points, bands at 6 k-points, spin-polarised): 96 s on 16 vCPUs (Intel Xeon).", "r²SCAN+U+rVV10 single point with independent-particle optics (9 atoms, 144 k-points, 36-point k-mesh for the optics, 94 bands, k·p interpolation between the k-points, spin-polarised): 43 s on 16 vCPUs (Intel Xeon).", "r²SCAN+U+rVV10 single point with independent-particle optics (9 atoms, 144 k-points, 1 k-point for the optics, 25 empty bands, spin-polarised): 67 s on 16 vCPUs (Intel Xeon).", "Together these used 55 vCPU-minutes."]}}